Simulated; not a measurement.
{"formula": "TmAs", "space_group": "Fm-3m", "property": "relaxed structure and ground state", "method": {"name": "PBEsol", "program": "VASP 6.6.1", "in_general": "The crystal is relaxed with density functional theory in VASP, a plane-wave PAW code, using PBEsol, a GGA functional, with spin. DFT starts from a learned potential's guess (PET-MAD or PET-OMat) where that lies near the starting structure, and from the starting structure too where the guess goes far. A few collinear magnetic orders are tried wherever a moment survives, and the relaxation keeps the starting symmetry unless such an order lowers it. All this is at 0 K, for perfectly ordered crystals, without zero-point energy, spin–orbit coupling, a Hubbard U or long-range dispersion forces. VASP gives the energies, forces and stresses, and our own optimiser moves the atoms and the cell, with the stress corrected for the finite cutoff.", "caveats": ["Holding 4f in the core can leave false steps in formation energy against La and Lu, which keep it in the valence. We haven't measured them in PBEsol. A frozen 4f shell overstates the lanthanides' contraction. In our r²SCAN tests against measured cells, insulators' volumes were typically 2% too large with Pr or Nd and 1 to 2% too small with Dy to Tm, against 0.5% too large with Y, La or Lu.", "Our PAW files hold the 4f electrons of Tm in the core, as those of a trivalent ion, so its 4f moments and levels are left out unless a method treats that shell by name."]}, "notes": ["Tm is calculated as trivalent, with its 4f electrons held in the core, so their moment and levels are left out.", "Holding 4f in the core can leave false steps in formation energy against La and Lu, which keep it in the valence. We haven't measured them in PBEsol. A frozen 4f shell overstates the lanthanides' contraction. In our r²SCAN tests against measured cells, insulators' volumes were typically 2% too large with Pr or Nd and 1 to 2% too small with Dy to Tm, against 0.5% too large with Y, La or Lu."], "structure": {"cell": {"a": 5.657}, "sites": [["Tm", "4a", 0, 0, 0], ["As", "4b", 0.5, 0.5, 0.5]], "relaxed_in": "PBEsol", "starting_structure": "a measured one from the Crystallography Open Database", "before_relaxation": {"space_group": "Fm-3m", "cell": {"a": 5.711}, "sites": [["Tm", "4a", 0, 0, 0], ["As", "4b", 0.5, 0.5, 0.5]]}}, "values": {"volume_Å3_per_atom": 22.63, "density_g_per_cm3": 8.95, "formation_energy_eV_per_atom": -1.542, "band_gap_eV": 0.0, "magnetic_order_without_4f_moments": "none"}, "measured": ["Measured at an unlisted temperature: a = 5.711 Å (Wyckoff, Crystal Structures, volume 1, 1963; COD 9008750). The relaxed volume is 2.8% smaller."], "notes_on_the_results": {"notes": ["Relaxed TmAs: space group Fm-3m, 2 atoms in the primitive cell, 22.63 Å³ per atom, 8.95 g/cm³", "Neighbours: Tm has 6 As at 2.83 Å [TmAs₆ octahedron]. As has 6 Tm at 2.83 Å.", "Formation energy: −1.542 eV per atom, from hcp Tm (space group P6_3/mmc) and grey As (space group R-3m).", "Magnetism: no moments. No lower state came from starting with parallel spins. Tm's 4f moment is left out, since its 4f electrons are held in the core.", "Band gap (PBEsol): none, so it is a metal. Its electrons could fill whole bands, but these overlap the next by at least 1.24 eV. The density of states at the Fermi level, averaged over about 0.1 eV, is 0.11 per eV per atom."]}, "run_times": {"this_calculation": ["VASP, PBEsol single point, 3 runs (2 atoms, light settings): from 6 s (5×5×5 k-mesh, spin-polarised) to 8 s (1,024 k-points, spin-polarised) on 16 vCPUs (Intel Xeon), summing to 20 s.", "The learned potential PET-OMat, finite-difference Hessian to precondition DFT's relaxation, 2 runs (2 atoms): 8 to 9 s each on 4 vCPUs (AMD EPYC).", "VASP, PBEsol relaxation, 2 runs (2 atoms, 3 steps): 12 s (1,024 k-points) and 34 s (13×13×13 k-mesh) on 16 vCPUs.", "VASP, PBEsol single point with band energies (2 atoms, 1,024 k-points, bands at 96 k-points): 8 s on 16 vCPUs (Intel Xeon).", "Together these used 21 vCPU-minutes."]}}